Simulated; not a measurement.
{"formula": "VMn3Ir12", "space_group": "P4/mmm", "property": "Bader charges", "method": {"name": "r²SCAN, with Bader's analysis of the density", "program": "our DFT code", "known_error": "In our tests on over 100 crystals, our DFT code's and VASP's mean charges of an element differed by 0.01 e in the median, and by about 0.3 e at most, in perchlorates, where our DFT code's match a calculation with all the electrons."}, "notes": ["Sites are numbered by element in the order of the structure's list, and are given only where an element's atoms differ by 0.05 e or more.", "A Bader charge is not an oxidation state: in a salt it's usually smaller, and in an alloy it also counts how the atoms share the space.", "Our own script averages the atoms' charges, and gives any maximum of the density on a bond between two like atoms of a non-metal or metalloid to those atoms.", "Electrons between the atoms, as in an electride, count as an atom's unless the density has a maximum there.", "The values leave out spin–orbit coupling.", "The remaining notes are on the crystal's structure and ground state.", "r²SCAN can give a metal moments that are too large, or that the real one lacks, and can choose the wrong order."], "caution": "The crystal's structure or ground state is in some doubt; see the notes after the results.", "structure": {"cell": {"a": 3.813, "c": 15.312}, "sites": [["V", "1a", 0, 0, 0], ["Mn", "1b", 0, 0, 0.5], ["Mn", "2g", 0, 0, 0.25], ["Ir", "1c", 0.5, 0.5, 0], ["Ir", "1d", 0.5, 0.5, 0.5], ["Ir", "2h", 0.5, 0.5, 0.2492], ["Ir", "4i", 0, 0.5, 0.1221], ["Ir", "4i", 0, 0.5, 0.3748]], "relaxed_in": "r²SCAN", "starting_structure": "a calculated one from the Alexandria database"}, "values": {"mean_charges_e": {"V": 1.42, "Mn": 1.03, "Ir": -0.37}, "charges_of_unlike_sites_e": {"Ir1": -0.4, "Ir2": -0.34, "Ir3": -0.38, "Ir4": -0.4, "Ir5": -0.35}, "mean_basin_volumes_Å3": {"V": 8.3, "Mn": 9.0, "Ir": 15.6}}, "ground_state": {"method": "r²SCAN", "program": "our DFT code", "energy_above_hull_meV_per_atom": 17, "magnetic_order": "ferrimagnetic", "kind_of_order_is_decided_in_this_method": false}, "notes_on_the_results": {"notes": ["The remaining notes are on the crystal's structure and ground state.", "The magnetic order is undecided, since the lowest states are too close to rank with confidence."]}, "run_times": {"this_property": ["Our DFT code, r²SCAN single point with Bader charges (16 atoms, 1,296 k-points, spin-polarised): 85 s on 16 vCPUs (AMD EPYC)."]}}